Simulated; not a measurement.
{"title": "On fluorinated rutile SnO₂(110), with 9.3 F per nm², TiCl₄ hands one Cl to one Sn atom, and leaves with one of the surface's halogen atoms", "sort": "barrier of a ligand exchange", "process": "A model of a step in thermal atomic layer etching. Materials and reagents are varied systematically, so this pair needn't be a known or workable etch.", "equation": "F* + TiCl₄ → Cl* + TiFCl₃", "notation": "A star marks what is bound to the surface. Each gas is the one written molecule, though some would condense or form dimers, as those of Al and Ga do strongly.", "surface": "fluorinated rutile SnO₂(110), with 9.3 F per nm². The reacting atom is one of the top Sn atoms, chosen for its bonds to F. It starts with 5 O and 1 F as neighbours, of which 1 F is terminal. Only paths that hand the ligand to that atom were searched.", "series": [{"series": "On fluorides and fluorinated surfaces, TiCl₄ hands one Cl to a metal atom, and leaves with one of the surface's halogen atoms", "what_changes": "the surface", "here": "fluorinated rutile SnO₂(110), with 9.3 F per nm²"}, {"series": "On fluorinated rutile SnO₂(110), with 9.3 F per nm², a reagent hands one Cl to one Sn atom, and leaves with one of the surface's halogen atoms", "what_changes": "the reagent", "here": "TiCl₄"}, {"series": "On fluorinated rutile SnO₂(110), with 9.3 F per nm², MCl₄ hands one Cl to one Sn atom, and leaves with one of the surface's halogen atoms", "what_changes": "the central atom M", "here": "Ti"}, {"series": "On fluorinated rutile SnO₂(110), with 9.3 F per nm², TiCl₄ hands one Cl after another to one Sn atom", "what_changes": "the number that the atom has already", "here": 0}, {"series": "On fluorinated rutile SnO₂(110), with 9.3 F per nm², TiL₄ hands one L to one Sn atom, and leaves with one of the surface's halogen atoms", "what_changes": "the ligand L", "here": "Cl"}], "method": {"slab": "The slab was cut from the bulk crystal, with 4 trilayers, of which the lowest 2 are held. Some of the top layer's O were each exchanged for two F, at places that were sought with the learned potential PET-MAD and ranked in r²SCAN+rVV10. Its back has the same ending, which is held too. For this record DFT relaxed all but the 78 held atoms of the slab's 156 (Sn₄₈O₈₄F₂₄), in a periodic cell of 11.71 by 11.71 Å at 70° (1.29 nm²) that is 32.5 Å high.", "dft": "Plane-wave PAW DFT, with a cutoff of 570 eV (around which the plane waves fade out), the Γ point alone, Gaussian smearing of 0.02 eV and a dipole correction. Each gas is one molecule in a box, at the same cutoff. Structures were converged on r²SCAN+rVV10's own forces, to 0.03 eV/Å unless a doubt says otherwise, by our optimiser, in which a learned potential only chooses the next point. Each energy is then a single point with a search for lower electronic states, magnetic ones included. The values in HSE06-D3(BJ), rev-vdW-DF2 and RPBE are such single points on r²SCAN+rVV10's structures, and not those methods' own minima or saddles. RPBE has no dispersion term, so can put a state that dispersion binds, as it does a large adsorbed molecule, far too high.", "search": "Paths were searched with the potential PET-MAD (PET-MAD-S 1.6, learned from r²SCAN without spin), with D3(BJ) added. From 60 choices of reacting atoms it relaxed 224 poses with the bonds half made, tried to climb from 36 of them to saddles, and drove the bonds from 20 other starts, and found 32 paths, repeats included. The choices were of these sorts: Ti goes to a terminal F of the same Sn atom; Ti goes to a terminal F that isn't bonded to that Sn atom; Ti goes to a bridging F that isn't bonded to that Sn atom. 3 of the lowest paths were then tried in DFT. The record gives one that runs downhill from the gas if there is one, and otherwise the lowest, preferring those without side reactions. Each saddle has a negative curvature in DFT, and was followed down on both sides. A lower path, or another reaction altogether, may exist. Any barrier between the gas and the path's start wasn't searched for in DFT. Where a path's products lie above its saddle, it was ranked mostly by their energy in the potential. The potential also searched for deeper bound states, from about 30 starts in which the ligand had already passed. DFT relaxed the adsorbed complex from a given start, which came from a separate calculation of this gas's adsorption anywhere on this face.", "zero_point_terms": "They are harmonic, from the vibrations of 12 atoms at and around the reacting bonds, with all the others held.", "warnings": "The optimiser's points go through the program's interface for dynamics, which can warn of a trajectory's energy whenever the search jumps to an unrelated structure. A real change of electronic state at a given structure shows against its single point, and is then listed as a doubt."}, "known_errors": ["This sort missed our check against the temperatures at which chlorosilanes begin to exchange Cl for F on fluoride powders, which tests only an order. Over 14 cases, the path's highest point over the free reagent in r²SCAN+rVV10 put 16 of 22 like pairs (73%) in the measured order, where the mark was 75% and chance gives 50%. No other reagent or sort of surface was tested. Si(CH₃)₄, which doesn't react, lay above SiCl₄ on 5 of the 5 fluorides that have both values, where the mark was 5 of 6. No single step's measured barrier was found.", "A search with twice the effort and another seed led DFT to a highest saddle or a product over 0.1 eV lower in 8 of 28 repeated cases (by up to 1.19 eV), and to another sort of outcome in 3. On bare oxides alone, it found a lower one in 4 of 7. A finer k-mesh changed 14 cases' energies by 0.003 eV on average (0.4% of their mean size), and by at most 0.01.", "Molecules and crystals passed our check of the changes between like cases, against measured or tabulated enthalpies, which include the vibrations that these energies lack. r²SCAN+rVV10's mean errors, with their shares of the enthalpies' mean size, were 0.17 eV (5%) for 19 sublimations of halides, 0.10 eV (9%) for 13 gaseous dimers and adducts, 0.31 eV (33%) for 9 gas reactions that each exchange two to four F for Cl (half of it from InF₃ alone) and 0.33 eV (35%) for 4 reactions that form gaseous acetylacetonates. In the first two groups its values mostly lie above the enthalpies. On r²SCAN+rVV10's structures the four shares were 4, 8, 50 and 52% in HSE06-D3(BJ); 11, 10, 39 and 46% in rev-vdW-DF2; 43, 42, 41 and 53% in RPBE; 4, 5, 35 and 24% in ωB97M-V.", "Energies are electronic ones, extrapolated to no smearing, with no zero-point, thermal or entropy terms and no spin–orbit coupling. They hold for this slab and coverage, and the slab's size wasn't varied for this case."], "doubts": ["Binding on this face changes with the number of layers. On the bare slab, split water is bound about 0.1 eV (6%) more weakly than with five or six.", "Some of these results are doubtful; see the notes after them."], "reacting_bonds": {"site_and_mechanism": "Ti goes to a terminal F of the same Sn atom", "bonds_to_form": ["Cl159–Sn139", "Ti157–F151"], "bonds_to_break": ["Ti157–Cl159"], "bonds_free_to_break_or_stay": ["F151–Sn139"]}, "outcome": "One saddle was found on the path. This path's largest rise is from the path's end to the products apart. Off this path, a larger rise is the leaving molecule's desorption (with any later settling of the surface), after the exchange, from the most strongly bound state that a separate search found.", "values": [{"quantity": "barrier", "definition": "The energy of the saddle less that of the adsorbed complex. The path itself starts 0.06 eV above the latter, and no barrier between those two was calculated. Each method takes its own largest such value, among the sound states that it calculated, so in HSE06-D3(BJ) and RPBE it's from the path's start to the saddle.", "eV": {"r²SCAN+rVV10": 0.43, "HSE06-D3(BJ)": 0.42, "rev-vdW-DF2": 0.37, "RPBE": 0.64}, "agreement": "The slab's 3 methods with dispersion span 0.06 eV, or 14% of r²SCAN+rVV10's value.", "zero_point_term_to_add_eV": {"r²SCAN+rVV10": -0.01}}, {"quantity": "saddle's energy from the gas", "definition": "The energy of the saddle less that of the reactants apart. It's negative where the saddle lies below the gas's level.", "eV": {"r²SCAN+rVV10": -0.12, "HSE06-D3(BJ)": -0.14, "rev-vdW-DF2": 0.06, "RPBE": 1.19}, "agreement": "The slab's 3 methods with dispersion disagree on the sign, and span 0.20 eV, or 167% of r²SCAN+rVV10's value. RPBE, without dispersion, has the opposite sign to r²SCAN+rVV10.", "zero_point_term_to_add_eV": {"r²SCAN+rVV10": 0.02}}, {"quantity": "reverse barrier", "definition": "The energy of the saddle less that of the path's end.", "eV": {"r²SCAN+rVV10": 0.82, "HSE06-D3(BJ)": 0.93, "rev-vdW-DF2": 0.81, "RPBE": 0.98}, "agreement": "The slab's 3 methods with dispersion span 0.12 eV, or 15% of r²SCAN+rVV10's value.", "zero_point_term_to_add_eV": {"r²SCAN+rVV10": -0.01}}, {"quantity": "largest rise", "definition": "Each method's own largest rise from one state to a later one, between the reactants and the products, among the path's states that it calculated. In r²SCAN+rVV10 it's from the path's end to the products apart.", "eV": {"r²SCAN+rVV10": 0.51, "HSE06-D3(BJ)": 0.55, "rev-vdW-DF2": 0.37, "RPBE": 1.19}, "agreement": "The slab's 3 methods with dispersion span 0.18 eV, or 35% of r²SCAN+rVV10's value.", "zero_point_term_to_add_eV": {"r²SCAN+rVV10": -0.02}}, {"quantity": "adsorption energy", "definition": "The energy of the adsorbed complex less that of the reactants apart. It's negative where the gas binds. That state is a chemically bound adduct, with Ti157–F151 formed.", "eV": {"r²SCAN+rVV10": -0.55, "HSE06-D3(BJ)": -0.55, "rev-vdW-DF2": -0.31, "RPBE": 0.82}, "agreement": "The slab's 3 methods with dispersion agree on the sign, and span 0.24 eV, or 44% of r²SCAN+rVV10's value. RPBE, without dispersion, has the opposite sign to r²SCAN+rVV10.", "zero_point_term_to_add_eV": {"r²SCAN+rVV10": 0.02}}, {"quantity": "reaction energy", "definition": "The energy of the products apart less that of the reactants apart. It's negative where the step releases energy. The surface after was relaxed from this path's end, and may not be in its lowest form.", "eV": {"r²SCAN+rVV10": -0.44, "HSE06-D3(BJ)": -0.52, "rev-vdW-DF2": -0.46, "RPBE": -0.33}, "agreement": "The slab's 3 methods with dispersion agree on the sign, and span 0.08 eV, or 18% of r²SCAN+rVV10's value. RPBE, without dispersion, has the same sign as r²SCAN+rVV10.", "zero_point_term_to_add_eV": {"r²SCAN+rVV10": 0.0}}, {"quantity": "reaction energy before anything leaves", "definition": "The energy of the path's end less that of the reactants apart.", "eV": {"r²SCAN+rVV10": -0.95, "HSE06-D3(BJ)": -1.07, "rev-vdW-DF2": -0.75, "RPBE": 0.21}, "agreement": "The slab's 3 methods with dispersion agree on the sign, and span 0.32 eV, or 34% of r²SCAN+rVV10's value. RPBE, without dispersion, has the opposite sign to r²SCAN+rVV10.", "zero_point_term_to_add_eV": {"r²SCAN+rVV10": 0.02}}, {"quantity": "desorption energy of what leaves", "definition": "The energy of the products apart less that of the path's end. It includes the surface's relaxation afterwards, and no barrier to it was searched for.", "eV": {"r²SCAN+rVV10": 0.51, "HSE06-D3(BJ)": 0.55, "rev-vdW-DF2": 0.29, "RPBE": -0.54}, "agreement": "The slab's 3 methods with dispersion agree on the sign, and span 0.26 eV, or 51% of r²SCAN+rVV10's value. RPBE, without dispersion, has the opposite sign to r²SCAN+rVV10.", "zero_point_term_to_add_eV": {"r²SCAN+rVV10": -0.02}}, {"quantity": "energy of the deepest bound state that a separate search found", "definition": "From the reactants apart. The potential proposed it, and DFT relaxed it. The way into it wasn't calculated. In it the exchange is done, and the molecule that is to leave is still adsorbed. It has the bonds Sn139–Cl159 2.31, F151–Ti157 1.81, F152–Ti157 2.27, F154–Ti157 2.28, Ti157–Cl158 2.19, Ti157–Cl160 2.18 and Ti157–Cl161 2.28 Å.", "eV": {"r²SCAN+rVV10": -1.2, "HSE06-D3(BJ)": -1.24, "rev-vdW-DF2": -0.93, "RPBE": 0.23}, "agreement": "The slab's 3 methods with dispersion agree on the sign, and span 0.31 eV, or 26% of r²SCAN+rVV10's value. RPBE, without dispersion, has the opposite sign to r²SCAN+rVV10."}, {"quantity": "rise from that state", "definition": "The energy of the leaving gas and the surface after the step, less that state's. It is the leaving molecule's desorption (with any later settling of the surface), after the exchange, from the most strongly bound state that a separate search found. It matters only if the molecule reaches that state. The other values count from the path's own states.", "eV": {"r²SCAN+rVV10": 0.76, "HSE06-D3(BJ)": 0.72, "rev-vdW-DF2": 0.47, "RPBE": -0.56}, "agreement": "The slab's 3 methods with dispersion span 0.29 eV, or 38% of r²SCAN+rVV10's value. RPBE, without dispersion, has the opposite sign to r²SCAN+rVV10."}], "rate_constants": {"about": "log₁₀ of rates in s⁻¹ over one saddle at one site, by harmonic transition-state theory. Each takes its method's energies, and r²SCAN+rVV10's quantum vibrations of the atoms that the zero-point terms cover, with those under 50 cm⁻¹ raised to that. The spread is that of the methods with dispersion. It isn't the whole error, since tunnelling, other paths, anharmonic motion and the other atoms' entropy are left out. None is given where a barrier is too low for the theory, or from a molecule that the method binds by under 3kT. They haven't been checked against measurements, and aren't rates of growth or etching.", "tables": [{"of": "From the gas over the saddle. It's for a free site and an ideal gas at 1 Torr, and holds while adsorbed molecules mostly desorb again. None is given where they would mostly fill the site.", "rates": [{"celsius": 150, "log10_per_second": {"r²SCAN+rVV10": 1.2, "HSE06-D3(BJ)": 1.3, "rev-vdW-DF2": -1.0, "RPBE": -14.4}, "spread_in_decades": 2.3}, {"celsius": 250, "log10_per_second": {"r²SCAN+rVV10": 1.1, "HSE06-D3(BJ)": 1.2, "rev-vdW-DF2": -0.7, "RPBE": -11.6}, "spread_in_decades": 1.9}, {"celsius": 350, "log10_per_second": {"r²SCAN+rVV10": 1.0, "HSE06-D3(BJ)": 1.1, "rev-vdW-DF2": -0.5, "RPBE": -9.6}, "spread_in_decades": 1.6}]}, {"of": "From the adsorbed complex over the saddle. The molecule can desorb instead, so this doesn't rank gases by how readily they react.", "rates": [{"celsius": 150, "log10_per_second": {"r²SCAN+rVV10": 7.5, "HSE06-D3(BJ)": 7.7, "rev-vdW-DF2": 8.2, "RPBE": null}, "spread_in_decades": 0.7}, {"celsius": 250, "log10_per_second": {"r²SCAN+rVV10": 8.5, "HSE06-D3(BJ)": 8.6, "rev-vdW-DF2": 9.0, "RPBE": null}, "spread_in_decades": 0.5}, {"celsius": 350, "log10_per_second": {"r²SCAN+rVV10": 9.1, "HSE06-D3(BJ)": 9.3, "rev-vdW-DF2": 9.6, "RPBE": null}, "spread_in_decades": 0.5}]}, {"of": "Backwards from the path's end over the saddle. The molecule can desorb instead, so this doesn't rank gases by how readily they react.", "rates": [{"celsius": 150, "log10_per_second": {"r²SCAN+rVV10": 2.3, "HSE06-D3(BJ)": 1.0, "rev-vdW-DF2": 2.4, "RPBE": null}, "spread_in_decades": 1.4}, {"celsius": 250, "log10_per_second": {"r²SCAN+rVV10": 4.2, "HSE06-D3(BJ)": 3.1, "rev-vdW-DF2": 4.3, "RPBE": null}, "spread_in_decades": 1.2}, {"celsius": 350, "log10_per_second": {"r²SCAN+rVV10": 5.4, "HSE06-D3(BJ)": 4.6, "rev-vdW-DF2": 5.5, "RPBE": null}, "spread_in_decades": 0.9}]}]}, "notes": ["Where two minima follow each other on the path, the saddle between them wasn't located. They can differ in conformation or in bonding.", "The bond Ti157–F151 is already made at the path's start, so the reagent is chemically bound there, and any barrier to that bond's forming is unknown."], "states": {"about": "All of these are r²SCAN+rVV10's, unless a key names another method. An atom's number is its place in the cell, and a bonded neighbour is any atom within about 1.3 times the sum of the covalent radii, which at a saddle can be a mere contact. Energies count from the surface before the step, with any arriving gas far away. An imaginary wavenumber is from DFT's curvature along a direction that the optimiser's model gave, so its size is a lower limit. A slab's gap and edges are those of the whole thin slab at its k-points, surface states and underside included, so they aren't the material's own. Where a molecule has no bound empty level, its LUMO is a state of its box. The dipole is the whole cell's, and is positive where its positive end is on top.", "in_order": [{"state": "the surface before the step", "is": "a minimum", "lengths_Å": {"F151–Sn139": 1.9}, "bonded_neighbours_Å": {"Sn139": "F151 1.90, O109 2.09, O123 2.09, O131 2.09, O127 2.09, O121 2.09", "F151": "Sn139 1.90"}, "bader_charges_e": {"Sn139": 2.65, "F151": -0.7}, "gap_eV": {"r²SCAN+rVV10": 2.17, "HSE06-D3(BJ)": 3.29}, "band_edges_from_the_vacuum_eV": {"r²SCAN+rVV10": {"highest_filled": -9.93, "lowest_empty": -7.76}, "HSE06-D3(BJ)": {"highest_filled": -10.93, "lowest_empty": -7.64}}, "dipole_e_Å": -0.01}, {"state": "the arriving gas", "is": "a molecule of TiCl₄", "lengths_Å": {"Ti157–Cl159": 2.17}, "bonded_neighbours_Å": {"Ti157": "Cl158 2.17, Cl161 2.17, Cl160 2.17, Cl159 2.17", "Cl159": "Ti157 2.17"}, "bader_charges_e": {"Ti157": 2.03, "Cl159": -0.51}, "homo_lumo_gap_eV": {"r²SCAN+rVV10": 4.07, "HSE06-D3(BJ)": 5.11}}, {"state": "the adsorbed complex", "is": "a minimum off the path, the lowest that was found with the gas whole, which may lie at another site", "energy_eV": -0.55, "lengths_Å": {"Ti157–Cl159": 2.28, "Ti157–F151": 2.29, "Ti157–F156": 2.29}, "bonded_neighbours_Å": {"F151": "Sn139 1.95, Ti157 2.29", "F156": "Sn144 1.95, Ti157 2.29", "Ti157": "Cl161 2.17, Cl160 2.18, Cl158 2.28, Cl159 2.28, F151 2.29, F156 2.29", "Cl159": "Ti157 2.28"}, "bader_charges_e": {"F151": -0.75, "F156": -0.75, "Ti157": 2.11, "Cl159": -0.55, "sum over the atoms from the gas": 0.1}, "gap_eV": {"r²SCAN+rVV10": 0.15, "HSE06-D3(BJ)": 0.73}, "dipole_e_Å": -0.28, "other_bonds_since_the_reactants": "F156–Ti157 formed"}, {"state": "the path's start", "is": "a minimum", "energy_eV": -0.5, "lengths_Å": {"Cl159–Sn139": 4.29, "Ti157–F151": 2.32, "Ti157–Cl159": 2.23, "F151–Sn139": 1.94}, "bonded_neighbours_Å": {"Sn139": "F151 1.94, O109 2.07, O131 2.08, O121 2.08, O123 2.08, O127 2.08", "F151": "Sn139 1.94, Ti157 2.32", "Ti157": "Cl158 2.17, Cl161 2.18, Cl159 2.23, Cl160 2.23, F151 2.32", "Cl159": "Ti157 2.23"}, "bader_charges_e": {"Sn139": 2.66, "F151": -0.76, "Ti157": 2.07, "Cl159": -0.53, "sum over the atoms from the gas": 0.07}, "gap_eV": {"r²SCAN+rVV10": 0.38, "HSE06-D3(BJ)": 1.02}, "dipole_e_Å": -0.21}, {"state": "intermediate 1", "is": "a minimum", "energy_eV": -0.5, "lengths_Å": {"Cl159–Sn139": 4.28, "Ti157–F151": 2.32, "Ti157–Cl159": 2.23, "F151–Sn139": 1.94}}, {"state": "the saddle", "is": "a saddle", "energy_eV": -0.12, "lengths_Å": {"Cl159–Sn139": 2.85, "Ti157–F151": 2.04, "Ti157–Cl159": 2.35, "F151–Sn139": 2.06}, "angles_deg": {"Ti157–Cl159–Sn139": 92, "F151–Sn139–Cl159": 62, "Cl159–Ti157–F151": 73, "Sn139–F151–Ti157": 133}, "imaginary_wavenumber_per_cm": 39, "bonded_neighbours_Å": {"Sn139": "F151 2.06, O127 2.08, O131 2.09, O121 2.10, O123 2.11, O109 2.18, Cl159 2.85", "F151": "Ti157 2.04, Sn139 2.06", "Ti157": "F151 2.04, Cl160 2.17, Cl161 2.18, Cl158 2.20, Cl159 2.35", "Cl159": "Ti157 2.35, Sn139 2.85"}, "bader_charges_e": {"Sn139": 2.61, "F151": -0.75, "Ti157": 2.1, "Cl159": -0.57}, "gap_eV": {"r²SCAN+rVV10": 0.95, "HSE06-D3(BJ)": 1.64}, "dipole_e_Å": 0.1}, {"state": "the path's end", "is": "a minimum", "energy_eV": -0.95, "lengths_Å": {"Cl159–Sn139": 2.31, "Ti157–F151": 1.77, "Ti157–Cl159": 3.77, "F151–Sn139": 3.91}, "bonded_neighbours_Å": {"Sn139": "O123 2.10, O127 2.10, O121 2.10, O131 2.11, O109 2.11, Cl159 2.31", "F151": "Ti157 1.77", "Ti157": "F151 1.77, F156 2.42, Cl160 2.18, Cl158 2.19, Cl161 2.20", "Cl159": "Sn139 2.31"}, "bader_charges_e": {"Sn139": 2.5, "F151": -0.64, "Ti157": 2.16, "Cl159": -0.51}, "gap_eV": {"r²SCAN+rVV10": 0.67, "HSE06-D3(BJ)": 1.39}, "dipole_e_Å": -0.03, "other_bonds_since_the_reactants": "F156–Ti157 formed"}, {"state": "the surface after the step", "is": "a minimum", "lengths_Å": {"Cl159–Sn139": 2.31}, "bonded_neighbours_Å": {"Sn139": "O131 2.10, O121 2.10, O127 2.10, O123 2.10, O109 2.11, Cl159 2.31", "Cl159": "Sn139 2.31"}, "bader_charges_e": {"Sn139": 2.5, "Cl159": -0.52}, "gap_eV": {"r²SCAN+rVV10": 1.32, "HSE06-D3(BJ)": 2.19}, "band_edges_from_the_vacuum_eV": {"r²SCAN+rVV10": {"highest_filled": -8.92, "lowest_empty": -7.6}, "HSE06-D3(BJ)": {"highest_filled": -9.65, "lowest_empty": -7.46}}, "dipole_e_Å": 0.11}, {"state": "the leaving gas", "is": "a molecule of TiCl₃F", "lengths_Å": {"Ti157–F151": 1.74}, "bonded_neighbours_Å": {"F151": "Ti157 1.74", "Ti157": "F151 1.74, Cl158 2.18, Cl160 2.18, Cl161 2.18"}, "bader_charges_e": {"F151": -0.59, "Ti157": 2.13}, "homo_lumo_gap_eV": {"r²SCAN+rVV10": 4.17, "HSE06-D3(BJ)": 5.21}}]}, "structures": {"about": "Positions in Å of the reacting groups and the atoms that hold them, with the vacuum along +z. The minima and saddles are r²SCAN+rVV10's. The slab is periodic in its plane, so two bonded atoms may be printed a cell apart.", "the path's start": "O109 7.16 0.92 16.06; O121 9.23 0.74 18.05; O123 6.62 -1.08 18.06; O127 5.09 1.10 18.07; O131 7.70 2.93 18.06; Sn139 7.16 0.92 18.13; F151 7.19 0.93 20.07; F156 9.77 2.75 20.04; Ti157 6.59 0.49 22.26; Cl158 8.34 1.71 22.69; Cl159 4.84 1.72 21.64; Cl160 7.13 -1.57 21.62; Cl161 5.91 0.01 24.28", "the saddle": "O109 7.15 0.93 16.11; O121 9.24 0.74 18.01; O123 6.61 -1.10 17.95; O127 5.11 1.10 18.11; O131 7.70 2.91 18.06; Sn139 7.17 0.91 18.29; F151 7.76 -0.10 19.98; F156 9.72 2.67 20.04; Ti157 7.81 0.43 21.95; Cl158 9.95 -0.05 21.91; Cl159 6.57 2.08 20.82; Cl160 6.71 -1.35 22.52; Cl161 7.72 1.64 23.77", "the path's end": "O109 7.17 0.92 16.09; O121 9.23 0.75 18.07; O123 6.61 -1.09 18.05; O127 5.07 1.10 17.98; O131 7.73 2.95 18.05; Sn139 7.15 0.93 18.20; F151 9.83 0.21 20.95; F156 9.86 2.70 20.07; Ti157 10.34 1.46 22.10; Cl158 12.41 2.08 21.71; Cl159 6.95 1.04 20.50; Cl160 10.56 0.25 23.89; Cl161 8.98 3.02 22.83", "the deeper bound state": "O109 7.16 0.92 16.09; O121 9.24 0.74 18.03; O123 6.60 -1.11 18.04; O127 5.07 1.09 18.05; O131 7.71 2.93 18.03; Sn139 7.17 0.92 18.20; F151 4.33 -3.41 20.77; F152 4.47 -0.98 20.03; F154 1.98 -2.72 20.04; Ti157 3.44 -2.14 21.70; Cl158 5.04 -1.44 23.02; Cl159 7.14 0.88 20.51; Cl160 2.26 -3.39 23.04; Cl161 2.13 -0.27 21.60"}, "notes_on_the_results": {"doubts": ["In the adsorbed complex the gap has nearly closed. In r²SCAN+rVV10 each level is still wholly filled or empty, and HSE06-D3(BJ), which has a wider gap, gives the same adsorption energy. In rev-vdW-DF2 and RPBE some levels are partly filled, so their values are less reliable.", "In the deeper bound state the gap has nearly closed, so electrons may have passed, and its energy is less reliable."]}, "run_times": ["search for a molecule's low forms with the learned potential OrbMol-v2, 2 runs (5 atoms): 14 to 16 s each on 8 vCPUs (AMD EPYC).", "search for the step's paths with the learned potential PET-MAD and D3(BJ) (161 atoms): 4,611 s on 16 vCPUs (Intel Xeon).", "r²SCAN+rVV10 relaxation, with the learned potential PET-MAD choosing the steps, 12 runs (156 to 161 atoms): 61 to 339 s each on 16 vCPUs (AMD EPYC, AMD EPYC 9755, Intel Xeon).", "r²SCAN+rVV10 single point, with a search for lower electronic states, 16 runs (156 to 161 atoms): 91 to 548 s each on 16 vCPUs (AMD EPYC, AMD EPYC 9755, Intel Xeon).", "r²SCAN+rVV10 relaxation of a molecule in the DFT code, with the learned potential PET-MAD choosing the steps, 3 runs (5 atoms): 20 to 27 s each on 8 vCPUs (AMD EPYC).", "r²SCAN+rVV10 single point of a molecule in the DFT code, with a search for lower electronic states, 5 runs (5 atoms): 30 to 44 s each on 8 vCPUs (AMD EPYC).", "r²SCAN+rVV10 search for saddles and their ends in the DFT code, with the learned potential PET-MAD choosing the steps (161 atoms): 2,575 s on 16 vCPUs (AMD EPYC).", "rev-vdW-DF2 single point of a molecule in the DFT code, with a search for lower electronic states, 4 runs (5 atoms): 15 to 27 s each on 8 vCPUs (AMD EPYC).", "RPBE single point of a molecule in the DFT code, with a search for lower electronic states, 4 runs (5 atoms): 8 to 14 s each on 8 vCPUs (AMD EPYC).", "HSE06-D3(BJ) single point of a molecule in the DFT code, with a search for lower electronic states, 2 runs (5 atoms): 21 to 23 s each on 8 vCPUs (AMD EPYC).", "rev-vdW-DF2 single point, with a search for lower electronic states, 5 runs (156 to 161 atoms): 50 to 459 s each on 16 vCPUs (AMD EPYC, AMD EPYC 9755, Intel Xeon, Intel Xeon 6975P-C).", "RPBE single point, with a search for lower electronic states, 5 runs (156 to 161 atoms): 62 to 429 s each on 16 vCPUs (AMD EPYC, AMD EPYC 9755, Intel Xeon).", "HSE06-D3(BJ) single point, with a search for lower electronic states, 3 runs (156 to 161 atoms): 17 to 20 s each on one H100.", "rev-vdW-DF2 single points on 4 structures in the DFT code, with a search for lower electronic states (161 atoms): 695 s on 16 vCPUs (AMD EPYC 9755).", "RPBE single points on 4 structures in the DFT code, with a search for lower electronic states (161 atoms): 350 s on 16 vCPUs (AMD EPYC 9755).", "HSE06-D3(BJ) single points on 4 structures in the DFT code, with a search for lower electronic states (161 atoms): 2,989 s on 16 vCPUs (AMD EPYC 9755).", "r²SCAN+rVV10 force constants by finite differences in the DFT code, 6 runs (156 to 161 atoms): 502 to 2,066 s each on 16 vCPUs (AMD EPYC, AMD EPYC 9755, Intel Xeon, Intel Xeon 6975P-C).", "r²SCAN+rVV10 force constants by finite differences in the DFT code, 2 runs (5 atoms): 84 to 97 s each on 8 vCPUs (AMD EPYC).", "search for bound states with the learned potential PET-MAD and D3(BJ) (161 atoms): 618 s on 16 vCPUs (AMD EPYC).", "HSE06-D3(BJ) single point, with a search for lower electronic states, 2 runs (156 atoms): 15 to 19 s each on one H200.", "ωB97M-V single point, with a search for lower electronic states, 2 runs (156 atoms): 35 to 38 s each on one H200.", "search for low forms with the learned potential PET-MAD and D3(BJ) (156 atoms): 1,111 s on 16 vCPUs (AMD EPYC).", "r²SCAN+rVV10 relaxation of a molecule in the DFT code, with the learned potential OrbMol-v2 choosing the steps, 2 runs (5 atoms): 15 to 17 s each on 16 vCPUs (AMD EPYC).", "HSE06-D3(BJ) single point of a molecule in the DFT code, with a search for lower electronic states (5 atoms): 10 s on one H100.", "ωB97M-V single point of a molecule in the DFT code, with a search for lower electronic states, 2 runs (5 atoms): 13 to 16 s each on one H200.", "HSE06-D3(BJ) single point of a molecule in the DFT code, with a search for lower electronic states (5 atoms): 14 s on one H200."]}